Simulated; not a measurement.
{"formula": "YMnGe", "space_group": "Pnma", "property": "phonon-limited electrical resistivity", "method": {"name": "An attempt at harmonic phonons and their coupling to each spin's electrons by linear response in PBEsol, without spin–orbit coupling, and then at the Boltzmann equation with the spins held as they came out, whose result our own script scales to the converged plasma energies", "program": "dft"}, "notes": ["Magnons and disorder of the spins are left out. They add to the resistivity and mix the two spins' currents, the more so the nearer the ordering temperature is, which isn't calculated here.", "These numbers are for spins that are held in order, which can itself make directions differ. If the real crystal orders only below 300 K, or not at all, then at 300 K its current isn't polarised, and any disordered moments may scatter more than the phonons do.", "It's in PBEsol since we don't run r²SCAN's linear response on magnets.", "The remaining notes are on the crystal's structure and ground state.", "A real form can lie above another if it is made at high pressure or temperature. DFT can also misrank two forms, as r²SCAN puts rutile above anatase, and hcp Co above bcc.", "A non-collinear magnetic order, of which none was calculated, may be lower.", "r²SCAN can give a metal moments that are too large, or that the real one lacks, and can choose the wrong order.", "r²SCAN's large moments on Mn made several metals' volumes over 5% too large in our tests."], "caution": "Some of these results are doubtful; see the notes after them.", "structure": {"cell": {"a": 7.102, "b": 4.136, "c": 8.177}, "sites": [["Y", "4c", 0.0235, 0.25, 0.1753], ["Mn", "4c", 0.1389, 0.25, 0.5582], ["Ge", "4c", 0.2742, 0.25, 0.8797]], "relaxed_in": "r²SCAN", "starting_structure": "a measured one from the Crystallography Open Database"}, "values": {"resistivity_300K_microohm_cm": null}, "ground_state": {"method": "r²SCAN", "program": "dft", "energy_above_hull_meV_per_atom": 12, "magnetic_order": "antiferromagnetic"}, "notes_on_the_results": {"notes": ["No value is given. It is a semimetal or a poor metal, with a plasma energy of 1.29 eV and 1.00 states per eV per atom in PBEsol for both spins together, whose few or slow carriers depend too much on the functional and the mesh.", "The run's numbers follow all the same. They may be far off.", "The DFT code relaxed the crystal again in PBEsol, starting from the ground state's magnetic order, where its volume is 7.6% smaller and its cell's proportions change by 2%. The moments within its atoms' spheres are 23% below the ground state's. Linear response gave its harmonic phonons and their coupling to each spin's electrons, on a mesh that stands for a supercell 13 Å wide.", "With the spins held as they came out, the Boltzmann equation gives a perfect crystal 271 μΩ cm from phonons at 300 K, as the inverse of its mean conductivity. Its principal values are 181, 294 and 461. The mean free path, weighted by the current, is 1.66 nm. That is so short that a real crystal's resistivity would begin to saturate.", "Carriers, in PBEsol: those of each spin have a plasma energy of 0.91 eV and 0.50 states per eV per atom, with λ = 0.38 and λ_tr = 0.38. λ_tr counts each collision by how much it turns the current.", "The two spins conduct alike along every direction, so the current isn't polarised.", "By Drude's formula, the resistivity is scaled from the plasma energies on the Fermi surface's mesh to the converged ones. On half as many points along each axis of that mesh, it differs by up to 10%. For a spin that carries much of the current, the density of states on the mesh for the Fermi surface is 4% below the converged one, so λ is probably about as much too low. The phonons' own mesh wasn't refined. At q = (0, 0, 0.5), q = (0, 0.5, 0.5), q = (0.25, 0, 0.25), q = (0.25, 0, −0.25), q = (0.25, 0.5, 0.25) and q = (0.25, 0.5, −0.25) in the reciprocal axes of the cell that is given, where a distortion would double the magnetic cell, the phonons are merely interpolated, so an instability there could be missed.", "The remaining notes are on the crystal's structure and ground state.", "The crystal lies 12 meV per atom above another structure of this formula, one built by analogy with a form of YMnSi, in space group P4/nmm.", "In its magnetic order, a distortion strains the crystal by up to 0.3% and shifts atoms by up to 0.01 Å, which is averaged out in the structure that is given."], "on_the_method": {"known_error": "It leaves out magnons and disorder of the spins, and in our tests it gave 0.24 to 0.79 times the measured resistivities of seven magnets that are ordered at 300 K, and Fe's current a polarisation of 21%, against 77% measured in a film (arXiv:2412.20531). Those runs had passed the checks that this one failed."}}, "run_times": {"this_property": ["PBEsol single point (24 atoms, 24 k-points, spin-polarised): 25 s on 4 vCPUs (Intel Xeon).", "PBEsol single point (24 atoms, 192 k-points, spin-polarised): 19 s on 16 vCPUs (AMD EPYC).", "PBEsol relaxation (24 atoms, 84 k-points, spin-polarised, 6 steps): 50 s on 16 vCPUs (Intel Xeon).", "PBEsol DFPT electron–phonon coupling with its ground state and Boltzmann resistivity (24 atoms, 108 k-points, 4-point q-mesh, 864-point fine k- and q-mesh, spin-polarised): 8.5 h on 60 vCPUs (Intel Xeon).", "Together these used 509 vCPU-hours."]}}